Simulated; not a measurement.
{"formula": "Rb3AgMn2Cl9", "space_group": "P-3m1", "property": "magnetic ground state among collinear orders", "method": {"name": "r²SCAN+U+rVV10 (U = 1.7 eV on Mn)", "program": "dft", "known_error": "On oxides and halides with a U in our tests, it told rightly whether a magnet has a net moment or is an antiferromagnet in 158 of 184, missed measured ordered moments by 0.3 μB on average, and gave an order to 10 of 11 that really have none. Its competing phases and elements may have used any of our builds. Put on one zero, their energies agreed within 0.13 meV per atom in nine of ten, but about one magnetic run in fifty ended in another state."}, "notes": ["The moments are spins alone, and a site's is that within a sphere whose radius is about 0.4 of its atom's shortest bond.", "The polarisation is averaged over about 0.1 eV."], "caution": "Some of these results are doubtful; see the notes after them.", "values": {"magnetic_order": "ferromagnetic", "kind_of_order_is_decided_in_this_method": true, "net_moment_μB_per_formula_unit": 9.0, "magnetisation_T": 0.28, "site_moments_μB": {"Ag": -0.19, "Mn": 4.29}, "spin_polarisation_at_fermi_level_percent": 100, "whole_band_gap_of_the_insulating_spin_eV": 4.29, "list_of_orders": [{"order": "parallel spins", "energy_meV_per_magnetic_atom": 0}, {"order": "spins opposed in all of the Mn–Mn pairs at 5.02 Å and none at 7.12 Å", "energy_meV_per_magnetic_atom": 45}, {"order": "spins opposed in none of the Mn–Mn pairs at 5.02 Å and all at 7.12 Å", "energy_meV_per_magnetic_atom": 71}, {"order": "spins opposed in 1/3 of the Mn–Mn pairs at 5.02 Å and 2/3 at 7.12 Å", "energy_meV_per_magnetic_atom": 78}]}, "structure": {"cell": {"a": 7.102, "c": 8.724}, "sites": [["Rb", "1a", 0, 0, 0], ["Rb", "2d", "1/3", "2/3", 0.339], ["Ag", "1b", 0, 0, 0.5], ["Mn", "2d", "1/3", "2/3", 0.8335], ["Cl", "3e", 0.5, 0, 0], ["Cl", "6i", 0.1709, 0.8291, 0.6746]], "relaxed_in": "r²SCAN+U+rVV10 (U = 1.7 eV on Mn)", "starting_structure": "a calculated one from the Alexandria database"}, "ground_state": {"method": "r²SCAN+U+rVV10", "program": "dft", "energy_above_hull_meV_per_atom": 2}, "notes_on_the_results": {"notes": ["By their coarse meshes of k-points, the list's energies can be several meV off.", "The pairs that Cl bridges at over 140° are Mn–Cl–Mn at 5.02 Å (180°), all parallel; and Ag–Cl–Mn at 5.03 Å (179°), all opposed.", "This is the lowest state found from 11 collinear starts. The list's distances and energies, per Mn, are from rougher runs with fewer k-points, on the structure relaxed from parallel spins. With the two compared states relaxed and with the full k-points, the best other state lies 36 meV per Mn higher. The list leaves out further states, from +80 up.", "The Mn ions lie on a symmetry axis and, by a rough count from the net moment, may have their d level partly filled, and no run started from a Jahn–Teller distortion that alternates from ion to ion. So r²SCAN+U+rVV10 could have missed a gap that needs such a distortion, or an order of the orbitals or charges.", "The electrons with a U may settle in several states, and this is the lowest that a search found in this cell.", "The ground state's Fermi level lies about 0.5 eV below a gap of about 2.7 eV, with 1 hole between them for every 15 atoms. It is a half-metal, with its gap in the minority spin.", "The crystal comes out as a metal with its U, which suits insulators: a U favours moments, and an order of charges or orbitals that would open a gap can be missed."]}}